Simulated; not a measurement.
{"formula": "HfTe", "space_group": "P4/nmm", "property": "surface energy and work function", "of": {"face": "(0 0 1)", "termination": "Te, with Hf at 1.31 Å beneath it as cut"}, "method": {"name": "r²SCAN+rVV10 on a slab", "program": "dft", "known_error": "In our r²SCAN tests, work functions were 0.2 eV too low on average and up to 0.7 (37 faces of 16 crystals), and five elements' mean surface energies within 21% of measurement; compounds' are untested."}, "notes": ["The surface stress is rough: in our test on one face of a metal, it went from 0.8 to 1.9 N/m with the mesh and the thickness.", "Layers, chains or molecules can stay where the learned potential left them, with forces under the limit, so the outer atoms' moves are unsure.", "The cut breaks no bond between nearest neighbours.", "The slab is bare and stoichiometric. A learned potential (PET-OMat) chose its cut and starting positions, from which r²SCAN+rVV10 relaxed it. A reconstruction may have been missed, and no other thickness was tried.", "The values leave out spin–orbit coupling."], "caution": "The crystal's structure or ground state is in some doubt; see the notes after the results.", "structure": {"origin_choice": 2, "cell": {"a": 3.707, "c": 7.201}, "sites": [["Hf", "2c", 0.25, 0.25, 0.1197], ["Te", "2c", 0.25, 0.25, 0.6987]], "relaxed_in": "r²SCAN+rVV10", "starting_structure": "a calculated one from the Alexandria database", "slab": {"atoms": 8, "thickness_A": 14.4, "surface_cell": {"a": 3.71, "b": 3.71, "gamma": 90.0}}}, "values": {"surface_energy_J_per_m2": 0.27, "cleavage_energy_meV_per_A2": 33.3, "work_function_eV": 3.5, "tensile_surface_stress_averaged_over_directions_N_per_m": 0.4, "outer_atoms_move_out_from_slab_middle_A": {"Te": 0.07}}, "ground_state": {"method": "r²SCAN+rVV10", "program": "dft", "energy_above_hull_meV_per_atom": 12, "magnetic_order": "none"}, "notes_on_the_results": {"notes": ["The remaining notes are on the crystal's structure and ground state.", "Only estimates put some other structures of this formula higher, so one may still be lower. They rest partly on a stored DFT result in the DFT code's r²SCAN+D4, shifted by a fit to the scale of the DFT code's r²SCAN+rVV10, and partly on a structure that a learned potential relaxed, and DFT didn't."]}, "run_times": {"this_property": ["The learned potential PET-OMat, first guess at the structure, which DFT may not use (4 atoms): 9 s on 4 vCPUs (Intel Xeon).", "The learned potential PET-OMat, screening and relaxations of candidate slabs (at most 112 atoms, 13 faces): 62 s on 16 vCPUs (AMD EPYC).", "r²SCAN+rVV10 relaxation in a fixed cell (8 atoms, 100 k-points, cell with vacuum, 4 steps): 47 s on 16 vCPUs (AMD EPYC).", "r²SCAN+rVV10 single point, 2 runs: 25 s (4 atoms, 2,025 k-points) and 37 s (8 atoms, 225 k-points, cell with vacuum) on 4 vCPUs (Intel Xeon).", "Together these used 34 vCPU-minutes."]}}